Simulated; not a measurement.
{"formula": "Fe3Sn", "space_group": "P6_3/mmc", "property": "optical response and colour of a metal", "method": {"name": "r²SCAN", "program": "dft", "known_error": "In our tests on 21 metals, its reflectance near 633 nm missed the measured one by 4 percentage points in the median, but by 19 to 28 in copper, TiN and AuAl₂, and in an earlier test by 38 in VN."}, "notes": ["The spectrum is that of independent particles, without local fields or spin–orbit coupling. The free electrons' damping isn't calculated, but taken as 0.1 eV. The transitions between bands are smeared by 0.1 eV, and their lifetimes, which would smooth peaks and dips, are left out.", "A reflectance is a flat surface's at normal incidence, and the colour is that of its mirror reflection in daylight. They and ε are means over polarisations. The film is free-standing and has that mean ε, and the sunlight is AM1.5G. The sphere is far smaller than the wavelength, and a value for a range is a mean over photon energy.", "These are the figures of the magnetic order that is given, and can change much with that order. The plasma energy and colour can be far off if the moments are false.", "The lowest plasmon is taken as the first energy at which ε₁ rises through zero with an ε₂ under 2, or under 5 if that zero is sharp. The strongest peak of energy loss can lie far higher. Over 8 eV ε₁ often grazes zero, so the plasmon can be many eV wide, and another zero could have counted. Its energy hasn't been tested against measurement.", "The remaining notes are on the crystal's structure and ground state.", "r²SCAN puts the magnetic metals Cr, Fe and Co too low in energy beside many of their compounds, so one that has been made can seem unstable, most of all where that element is among its competing phases. r²SCAN puts grey tin, the reference for Sn, about 0.1 eV per atom too far below white tin, the metal (against the real difference in Mehl et al., arXiv:2010.07168). So a metal's formation energy can be about 0.1 eV too high for each Sn atom, as our fit to measured intermetallics also finds, with a wide scatter. That changes its energy above the hull only where elemental Sn is a competing phase.", "r²SCAN can give a metal moments that are too large, or that the real one lacks, and can choose the wrong order."], "structure": {"cell": {"a": 5.493, "c": 4.342}, "sites": [["Fe", "6h", 0.8495, 0.699, 0.25], ["Sn", "2c", "1/3", "2/3", 0.25]], "relaxed_in": "r²SCAN", "starting_structure": "a measured one from the Crystallography Open Database"}, "values": {"unscreened_plasma_energy_of_free_electrons_eV": 5.22, "least_unscreened_plasma_energy_over_polarisations_eV": 5.02, "polarisation_of_plasmon_and_onset": "along c", "lowest_plasmon_eV": 16.35, "interband_onset_eV": null, "reflectance_percent": {"450 nm": 53, "550 nm": 52, "633 nm": 51, "650 nm": 51}, "permittivity_at_633_nm": {"ε1": 0.31, "ε2": 17}, "interband_ε2": {"0.5 eV": 65, "0.75 eV": 41, "1 eV": 25, "1.25 eV": 18, "1.5 eV": 16, "2 eV": 17, "3 eV": 12, "5 eV": 7.2}, "colour_CIELAB": {"L*": 77, "a*": -1, "b*": -1, "C*": 2}, "sunlight_absorbed_by_an_opaque_piece_percent": 40, "daylight_through_a_10_nm_film_percent": 24, "width_of_hyperbolic_range_eV": 0.0, "absorption_of_a_small_sphere_in_water_um2_per_um3": {"400 to 700 nm": 16, "700 to 1350 nm": 6.6}, "mean_interband_ε2_from_800_to_2500_nm": 30}, "ground_state": {"method": "r²SCAN", "program": "dft", "energy_above_hull_meV_per_atom": 64, "magnetic_order": "ferromagnetic"}, "notes_on_the_results": {"notes": ["The free electrons' plasma energy is 5.22 eV (5.0 across c and 5.6 along c). The plasmon is given for light polarised along c, where the crystal conducts best. That polarisation's ε₁ first rises through zero at 1.89 eV, but with an ε₂ of 15 that is too damped to count as a plasmon. The lowest zero that is sharp, or has little loss, is the plasmon at 16.35 eV.", "Up to 8 eV, the mean ε₂ of the transitions between bands has a local peak of 9.3 at 6.3 eV. For light polarised along c, the ε₂ of the transitions between bands is already over 1 at 0.3 eV, the lowest energy that is looked at, so no onset is given. A clear window, in which it stays under 1 just above the plasmon, is looked for only where the plasmon lies under 5 eV.", "At 633 nm, by axis, ε is −0.15 + 18i across c and 1.2 + 16i along c. Depending on the polarisation, it reflects 52% across c and 48% along c, a contrast of 4 points.", "The absorption of a small sphere of it in water has no strong, clear peak between 0.5 and 5 eV, but rises to 62 μm² per μm³ by 5 eV. The sphere's plasmon needs ε₁ near −3.5 and a small ε₂.", "From 4.83 eV to 5.58 eV, ε₁ is negative for one polarisation and positive for another, and that is the widest of several such stretches. But to count as hyperbolic it has to be larger in size than ε₂ in both, and no such range is 0.05 eV wide. Within that stretch it comes nearest at 5.09 eV, where ε is −0.63 + 7.3i across c and 0.59 + 6.8i along c."]}, "run_times": {"this_property": ["r²SCAN single point with independent-particle optics (8 atoms, 972 k-points, 66 empty bands, spin-polarised): 44 min on 4 vCPUs (Intel Xeon)."]}}